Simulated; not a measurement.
{"formula": "Ba2PdAu3Zn4", "space_group": "P-4m2", "property": "Bader charges", "method": {"name": "r²SCAN, with Bader's analysis of the density", "program": "our DFT code", "known_error": "In our tests on over 100 crystals, our DFT code's and VASP's mean charges of an element differed by 0.01 e in the median, and by about 0.3 e at most, in perchlorates, where our DFT code's match a calculation with all the electrons."}, "notes": ["Sites are numbered by element in the order of the structure's list, and are given only where an element's atoms differ by 0.05 e or more.", "A Bader charge is not an oxidation state: in a salt it's usually smaller, and in an alloy it also counts how the atoms share the space.", "Our own script averages the atoms' charges, and gives any maximum of the density on a bond between two like atoms of a non-metal or metalloid to those atoms.", "Electrons between the atoms, as in an electride, count as an atom's unless the density has a maximum there.", "The values leave out spin–orbit coupling."], "structure": {"cell": {"a": 4.662, "c": 10.222}, "sites": [["Ba", "2g", 0, 0.5, 0.2436], ["Pd", "1a", 0, 0, 0], ["Au", "1b", 0.5, 0.5, 0], ["Au", "2g", 0, 0.5, 0.6237], ["Zn", "1c", 0.5, 0.5, 0.5], ["Zn", "1d", 0, 0, 0.5], ["Zn", "2g", 0, 0.5, 0.8849]], "relaxed_in": "r²SCAN", "starting_structure": "a calculated one from the Alexandria database"}, "values": {"mean_charges_e": {"Ba": 1.32, "Pd": -0.68, "Au": -1.0, "Zn": 0.26}, "charges_of_unlike_sites_e": {"Au1": -0.84, "Au2": -1.07}, "mean_basin_volumes_Å3": {"Ba": 25.6, "Pd": 23.1, "Au": 27.8, "Zn": 16.1}}, "ground_state": {"method": "r²SCAN", "program": "our DFT code", "energy_above_hull_meV_per_atom": 33, "magnetic_order": "none"}, "run_times": {"this_property": ["Our DFT code, r²SCAN single point with Bader charges (10 atoms, 384 k-points): 40 s on 4 vCPUs (AMD EPYC)."]}}